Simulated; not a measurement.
{"formula": "AgAuS3", "space_group": "P2_1/c", "property": "relaxed structure and formation energy", "method": {"name": "r²SCAN", "program": "dft", "known_error": "On compounds other than oxides and halides in our tests, it missed measured formation enthalpies by 0.06 eV per atom and volumes by 1.6% on average. Its competing phases and elements may have used any of our builds. Put on one zero, their energies agreed within 0.13 meV per atom in nine of ten, but about one magnetic run in fifty ended in another state."}, "notes": ["The values with spin–orbit coupling rest on a further run, with no atom moved. All the others leave it out.", "The hull is built from a list of measured and predicted phases of these elements, in the same method. Most of those were relaxed by a learned potential and then loosely by DFT, which in a few left the potential's cell as it was.", "In our tests the cohesive energies of 22 transition metals missed by 0.4 eV per atom on average, and a compound carries its elements' errors in proportion.", "A label such as S1 counts that element's sites, in the structure's order.", "The formation energy is relative to fcc Ag, fcc Au and orthorhombic S₈.", "Our list of phases has no other structure of this formula, so none was compared.", "r²SCAN puts Cu's and Ag's filled d levels too high, so such a compound's gap is typically 0.6 to 1.1 eV too narrow, and can close."], "values": {"formation_energy_eV_per_atom": -0.003, "energy_above_hull_meV_per_atom": 96, "cohesive_energy_eV_per_atom": 3.03, "band_gap_eV": 1.02, "gap_is_direct": false, "least_direct_gap_eV": 1.04, "density_g_per_cm3": 5.9, "volume_Å3_per_atom": 22.58, "magnetic_order": "none", "formation_energy_with_spin_orbit_eV_per_atom": 0.004, "band_gap_with_spin_orbit_eV": 1.0, "least_direct_gap_with_spin_orbit_eV": 1.02, "dimensions_of_bonding": 3, "is_polar": false, "nearest_neighbours_Å": {"S–S": 2.09, "Au–S": 2.29, "Ag–S": 2.5}, "neighbours": {"Ag": "5 S (3 at 2.50 to 2.69 and 2 at 3.21 to 3.33 Å) and 2 Au at 3.15 and 3.33 Å [3 more S at 3.66 to 3.73 Å]", "Au": "2 S at 2.29 and 2.31 Å (170° apart) and 1 Ag at 3.15 Å [2 more S at 3.31 to 3.37 Å]", "S1": "1 S at 2.09 Å, 1 Au at 2.31 Å and 2 Ag at 2.51 and 2.69 Å", "S2": "2 S at 2.09 and 2.11 Å (96° apart) and 1 Ag at 3.33 Å", "S3": "1 S at 2.11 Å, 1 Au at 2.29 Å and 2 Ag at 2.50 and 3.21 Å"}, "lowest_mixture_of_other_formulas": [{"formula": "AgAuS2", "space_group": "P2_1/c", "share_of_atoms": 0.8, "formation_energy_eV_per_atom": -0.124, "structure_is_by_analogy": true}, {"formula": "S", "share_of_atoms": 0.2}], "energy_above_that_mixture_meV_per_atom": 96}, "structure": {"cell": {"a": 4.562, "b": 11.508, "c": 8.615, "beta": 93.28}, "sites": [["Ag", "4e", 0.2693, 0.1893, 0.4113], ["Au", "4e", 0.3365, 0.5883, 0.8085], ["S", "4e", 0.0098, 0.736, 0.8539], ["S", "4e", 0.2672, 0.6199, 0.4188], ["S", "4e", 0.339, 0.5635, 0.1915]], "relaxed_in": "r²SCAN", "before_relaxation": {"source": "a calculated one from the Alexandria database", "space_group": "P2_1/c", "cell": {"a": 4.657, "b": 11.688, "c": 8.771, "beta": 90.77}, "sites": [["Ag", "4e", 0.2415, 0.1837, 0.4054], ["Au", "4e", 0.3399, 0.5879, 0.8113], ["S", "4e", 0.0197, 0.7368, 0.8561], ["S", "4e", 0.2677, 0.6206, 0.4165], ["S", "4e", 0.3503, 0.5668, 0.1914]]}}, "notes_on_the_results": {"notes": ["DFT reaches this structure both by itself and after a learned potential has taken the relaxation's first steps. No distortion of lower symmetry was looked for, except any that an order of spins or orbitals brings, so the crystal may be unstable against one.", "Through its 5 S, Ag shares corners with 4 Ag (Ag–S–Ag 105 to 121°). That count leaves out Au.", "No moments survive from a start with parallel spins.", "The band gap is indirect, from a point near k = (0.03, 0.06, 0.21) to Γ. At their nearest, the two edges' k-points lie 0.16 Å⁻¹ apart. The least direct gap lies at Γ. Here k is in the reciprocal axes of the conventional cell."]}, "run_times": {"relaxation_and_ground_state": ["The learned potential PET-MAD, first guess at the structure, which DFT may not use (20 atoms): 18 s on 4 vCPUs (AMD EPYC).", "r²SCAN single point, 3 runs (20 atoms): from 13 s (20 k-points) to 28 s (20 k-points, spin-polarised) on 4 vCPUs (AMD EPYC), summing to 65 s.", "r²SCAN single point (20 atoms, 96 k-points): 20 s on 16 vCPUs (AMD EPYC).", "r²SCAN relaxation, 2 runs (20 atoms, 20 k-points): 14 s (8 steps) and 19 s (9 steps) on 16 vCPUs (AMD EPYC).", "r²SCAN single point with band energies, 2 runs (20 atoms, 20 k-points): 13 s (bands at 25 k-points) and 16 s (bands at 72 k-points) on 16 vCPUs (AMD EPYC).", "r²SCAN+SOC single point with band energies (20 atoms, 20 k-points, bands at 13 k-points): 22 s on 16 vCPUs (AMD EPYC).", "Together these used 33 vCPU-minutes."]}}